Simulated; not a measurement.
{"formula": "Sc3PtAg2", "space_group": "Cmmm", "property": "orbital make-up of the electronic states", "method": {"name": "r²SCAN, with Löwdin's projections of the states", "program": "our DFT code", "known_error": "In our tests on 61 crystals, our DFT code and VASP agreed within 0.05 eV on a centre and 1 point on a share nine times in ten, but another choice of orbitals often changes a share by 10 to 60% of itself, and typically moves a centre by 0.1 eV, or by 0.3 for an early metal's d and 0.7 for a metal's p."}, "notes": ["Our DFT code projects the states on free atoms' orbitals, made orthogonal by Löwdin's method, and our own script averages over energy, so counts and shares are approximate.", "A shell's centre is the mean energy of the middle 80% of its filled states, over all its element's atoms, and its marks are the means around their 10% and 90% points. Its count includes its share of the bonds, so a formally empty shell has one too.", "Energies are from the Fermi level, and states are counted down to −12 eV, or −17 for Sc 3d. A shell may have gaps between its marks, so its centre is a mean and needn't be a level. Weight in a distant band can pull a mark far out, and the centre too.", "Densities of states are of both spins, and are converged to about 5%, except beside narrow peaks and in dips. Those at the Fermi level are averaged over about 0.1 eV, so beside a steep edge they take in its tail.", "The rest of the states lies in shells that aren't named, such as most elements' outer s, or in no orbital, as between the atoms. Most metals' empty p shells aren't projected on, so their neighbours' counts and shares take in part of that weight.", "The d shell of Sc is wide enough to take in part of the neighbours' states, so its weight in the filled states and at the Fermi level can be too high.", "These states are calculated without spin–orbit coupling, which would split Pt 5d."], "structure": {"cell": {"a": 4.748, "b": 14.289, "c": 6.761}, "sites": [["Sc", "4k", 0, 0, 0.2439], ["Sc", "8n", 0, 0.3289, 0.2364], ["Pt", "4i", 0, 0.1576, 0], ["Ag", "2b", 0.5, 0, 0], ["Ag", "2c", 0.5, 0, 0.5], ["Ag", "4j", 0, 0.1681, 0.5]], "relaxed_in": "r²SCAN", "starting_structure": "a calculated one from the Alexandria database"}, "values": {"filled_shells": {"Sc 3d": {"electrons_per_atom": 1.8, "centre_eV": -2.18, "lower_mark_eV": -5.4, "upper_mark_eV": -0.2}, "Pt 5d": {"electrons_per_atom": 9.0, "centre_eV": -3.78, "lower_mark_eV": -4.7, "upper_mark_eV": -2.7}, "Ag 4d": {"electrons_per_atom": 9.7, "centre_eV": -5.41, "lower_mark_eV": -5.9, "upper_mark_eV": -4.5}}, "states_at_the_fermi_level_per_eV_per_atom": 0.66, "mean_states_per_eV_per_atom_in_ranges_from_the_fermi_level": {"−1.5 to 0 eV": 0.52, "−0.3 to 0 eV": 0.66, "0 to 0.3 eV": 0.71, "0 to 1.5 eV": 1.08}, "shares_at_the_fermi_level_percent": {"Sc 3d": 61, "Pt 5d": 5, "Ag 4d": 4, "the rest": 30}, "states_at_the_fermi_level_per_eV_per_atom_of_its_element": {"Sc 3d": 0.8, "Pt 5d": 0.21, "Ag 4d": 0.07}}, "ground_state": {"method": "r²SCAN", "program": "our DFT code", "energy_above_hull_meV_per_atom": 35, "magnetic_order": "none"}, "notes_on_the_results": {"notes": ["Within 1.5 eV of the Fermi level the density of states, per eV and atom and averaged over about 0.1 eV, is highest (1.39) at +1.35 eV. Within 1.5 eV of the Fermi level it is lowest (0.25) at −1.45 eV."]}, "run_times": {"this_property": ["Our DFT code, r²SCAN single point with density of states (12 atoms, 384 k-points, 2,250-point k-mesh for the density of states): 44 s on 16 vCPUs (AMD EPYC)."]}}